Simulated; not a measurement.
{"formula": "C8H20Ga2O2", "space_group": "P-1", "property": "Bader charges", "method": {"name": "r²SCAN+rVV10, with Bader's analysis of the density", "program": "our DFT code", "known_error": "In our tests on over 100 crystals, our DFT code's and VASP's mean charges of an element differed by 0.01 e in the median, and by about 0.3 e at most, in perchlorates, where our DFT code's match a calculation with all the electrons."}, "notes": ["Sites are numbered by element in the order of the structure's list, and are given only where an element's atoms differ by 0.05 e or more.", "A Bader charge is not an oxidation state: in a salt it's usually smaller, and in an alloy it also counts how the atoms share the space.", "Our own script averages the atoms' charges, and gives any maximum of the density on a bond between two like atoms of a non-metal or metalloid to those atoms.", "The remaining notes are on the crystal's structure and ground state.", "In a crystal of molecules, the gap in r²SCAN+rVV10 was typically 35 to 45% narrower than by G₀W₀ in our tests."], "structure": {"cell": {"a": 7.284, "b": 7.592, "c": 11.999, "alpha": 87.04, "beta": 81.84, "gamma": 64.19}, "sites": [["Ga", "2i", 0.1572, 0.4922, 0.0736], ["Ga", "2i", 0.306, 0.1667, 0.3946], ["H", "2i", -0.0089, 0.1455, 0.5187], ["H", "2i", 0.0205, 0.8999, 0.7087], ["H", "2i", 0.0243, 0.348, 0.5613], ["H", "2i", 0.0893, 0.1704, 0.8437], ["H", "2i", 0.0962, 0.1133, 0.0835], ["H", "2i", 0.0937, 0.6993, 0.2487], ["H", "2i", 0.1656, 0.8072, 0.1272], ["H", "2i", 0.1751, 0.7958, 0.8918], ["H", "2i", 0.1733, 0.5844, 0.5988], ["H", "2i", 0.1891, 0.1095, 0.5987], ["H", "2i", 0.2028, 0.4459, 0.7317], ["H", "2i", 0.3304, 0.8681, 0.2854], ["H", "2i", 0.3552, 0.4851, 0.4068], ["H", "2i", 0.4184, 0.1758, -0.0266], ["H", "2i", 0.467, 0.1743, 0.1145], ["H", "2i", 0.4165, 0.7253, 0.5756], ["H", "2i", 0.4867, 0.2055, 0.6206], ["H", "2i", 0.559, 0.8985, 0.2496], ["H", "2i", 0.5108, 0.3416, 0.2885], ["H", "2i", 0.4595, 0.6846, -0.0113], ["C", "2i", 0.0406, 0.7652, 0.7529], ["C", "2i", 0.0457, 0.7662, 0.8775], ["C", "2i", 0.0725, 0.7313, 0.1606], ["C", "2i", 0.1061, 0.1965, 0.531], ["C", "2i", 0.1294, 0.5829, 0.6888], ["C", "2i", 0.4224, 0.2653, 0.0406], ["C", "2i", 0.44, 0.9073, 0.3188], ["C", "2i", 0.452, 0.335, 0.377], ["O", "2i", 0.0672, 0.5851, 0.9233], ["O", "2i", 0.0934, 0.3185, 0.2766]], "relaxed_in": "r²SCAN+rVV10", "starting_structure": "a measured one from the Crystallography Open Database"}, "values": {"mean_charges_e": {"Ga": 1.45, "H": 0.02, "C": -0.13, "O": -1.13}, "charges_of_unlike_sites_e": {"Ga1": 1.54, "Ga2": 1.37, "H1": -0.01, "H2": 0.09, "H3": -0.01, "H4": 0.0, "H5": 0.03, "H6": 0.04, "H7": 0.0, "H8": 0.04, "H9": 0.1, "H10": 0.0, "H11": 0.11, "H12": 0.0, "H13": 0.0, "H14": 0.02, "H15": 0.01, "H16": -0.01, "H17": 0.0, "H18": -0.02, "H19": -0.01, "H20": 0.0, "C1": 0.33, "C2": 0.57, "C3": -0.46, "C4": -0.45, "C5": 0.31, "C6": -0.45, "C7": -0.45, "C8": -0.44, "O1": -1.25, "O2": -1.02}, "mean_basin_volumes_Å3": {"Ga": 12.1, "H": 7.3, "C": 11.7, "O": 12.8}}, "ground_state": {"method": "r²SCAN+rVV10", "program": "our DFT code", "energy_above_hull_meV_per_atom": 200, "magnetic_order": "none"}, "notes_on_the_results": {"notes": ["The basins leave out 2% of the cell, where the density is under 0.001 electrons per bohr³.", "The remaining notes are on the crystal's structure and ground state.", "Its volume ends 7% smaller than in the measured structure from which it began. The calculation leaves out thermal and zero-point expansion."]}, "run_times": {"this_property": ["Our DFT code, r²SCAN+rVV10 single point with Bader charges (64 atoms, 75 k-points): 46 s on 16 vCPUs (Intel Xeon)."]}}